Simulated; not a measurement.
{"title": "HF breaking the last Si–O back bond of (*O)SiF₃, on α-quartz SiO₂(0001) with 9.7 geminal silanols per nm² (after 1 HF)", "sort": "cleavage of the last back bond", "process": "chemical etching, by neutral molecules or atoms in a vacuum, with no ions, light or solvent", "equation": "(*O)SiF₃ + HF(g) → *OH + SiF₄(g)", "notation": "A star marks an atom that is bound to the rest of the solid, a dot a dangling bond, and (g) one molecule or atom in the gas.", "surface": "α-quartz SiO₂(0001) with 9.7 geminal silanols per nm². On the reacting Si atom, F and F took the place of OH and OH. The surface had already been through (*O)₂SiF₂ + HF(g) → (*O)SiF₃ + *OH. Each earlier step gave the lowest such product that a search found, whatever its barrier.", "molecules": ["HF, hydrogen fluoride"], "series": [{"series": "A molecule breaks one of a surface atom's bonds (the proton's relay: none; the surface: α-quartz SiO₂(0001) with 9.7 geminal silanols per nm²; the site: 1; the bond: to *O (a back bond); the atom's end groups: F₃; the atom's bonds to the solid: 1; the earlier steps: 1 × HF)", "what_changes": "the etchant", "here": "HF"}, {"series": "A molecule breaks one of a surface atom's bonds (the etchant: HF; the surface: α-quartz SiO₂(0001) with 9.7 geminal silanols per nm²; the site: 1; the bond: to *O (a back bond); the atom's end groups: F₃; the atom's bonds to the solid: 1; the earlier steps: 1 × HF)", "what_changes": "the proton's relay", "here": "none"}, {"series": "A molecule breaks one of a surface atom's bonds (the etchant: HF; the proton's relay: none; the atom's end groups: F₃; the atom's bonds to the solid: 1; the earlier steps: 1 × HF; the kind of bond: one to the solid)", "what_changes": "the surface and its site", "here": "α-quartz SiO₂(0001) with 9.7 geminal silanols per nm²; site 1; (*O)SiF₃; bond to *O (a back bond)"}, {"series": "A molecule breaks one of a surface atom's bonds (the etchant: HF; the proton's relay: none; the surface: α-quartz SiO₂(0001) with 9.7 geminal silanols per nm²; the site: 1; the atom's end groups at first: F₂; the kind of bond: one to the solid; the earlier steps' gas: HF)", "what_changes": "the number of earlier steps on that atom", "here": "1, (*O)SiF₃, bond to *O (a back bond)"}, {"series": "A molecule breaks one of a surface atom's bonds (the etchant: HX; the proton's relay: none; the surface: α-quartz SiO₂(0001) with 9.7 geminal silanols per nm²; the site: 1; the bond: to *O (a back bond); the atom's end groups: X₃; the atom's bonds to the solid: 1; the earlier steps: 1 × HX)", "what_changes": "the halogen X", "here": "F"}], "method": {"slab": "The slab was cut from the bulk crystal, with five planes of Si. Its lowest layers are held at the bulk's places, and their cut bonds are capped with OH. Its top was annealed with the learned potential PET-MAD-S 1.6, and r²SCAN+rVV10 then chose among several forms. For this record DFT relaxed all but the 56 held atoms of the slab's 147 (Si₃₅H₂₇O₈₂F₃), in a periodic cell of 12.88 by 12.88 Å at 120° (1.44 nm²) that is 25 Å high.", "dft": "Plane-wave PAW DFT, with a cutoff of 570 eV (around which the plane waves fade out), the Γ point alone, Gaussian smearing of 0.01 eV and a dipole correction. Each gas is one molecule in a box, at the same cutoff. Structures were converged on r²SCAN+rVV10's own forces, to 0.03 eV/Å unless a doubt says otherwise, by our optimiser, in which a learned potential only chooses the next point. Each energy is then a single point with a search for lower electronic states, magnetic ones included. The values in HSE06-D3(BJ), rev-vdW-DF2, RPBE and ωB97M-V are such single points on r²SCAN+rVV10's structures, and not those methods' own minima or saddles. RPBE has no dispersion term, so can put a state that dispersion binds, as it does a large adsorbed molecule, far too high.", "search": "Paths were searched with the potential PET-MAD (PET-MAD-S 1.6, learned from r²SCAN without spin), with D3(BJ) added. From 1 choice of reacting atoms it relaxed 151 poses with the bonds half made, tried to climb from 1 of them to saddles, and drove the bonds from 16 other starts, and found 16 paths, repeats included. 4 of the lowest paths were then tried in DFT. The record gives one that runs downhill from the gas if there is one, and otherwise the lowest, preferring those without side reactions. Each saddle has a negative curvature in DFT, and was followed down on both sides. A lower path, or another reaction altogether, may exist. Any barrier between the gas and the path's start wasn't searched for in DFT. Beside those counts, a second search from 21 new starts, with another learned potential, offered DFT two further paths. The lowest product was also sought by a second search, from new starts. DFT also relaxed an adsorbed form that was built from a like step's. That gave the adsorbed complex.", "clusters": "A value “on a cluster” is the slab's in ωB97M-V, plus the named method's less ωB97M-V's on H8F4O2Si3, which is cut from each structure around the reacting atoms, with H on its 6 cut bonds. A gas is its own cluster. Those runs are the DFT code's, all-electron and scalar-relativistic, with the functionals in x2c-TZVPPall with added diffuse functions, and with no counterpoise correction. CCSD(T) is on restricted Hartree–Fock orbitals, with a frozen core and frozen natural orbitals, in x2c-TZVPPall, and MP2 adds the step to x2c-QZVPPall with diffuse functions, without extrapolating. Whatever the cluster leaves out, such as most of a molecule's binding by dispersion, stays the hybrid's. As a test of the cut, the change from r²SCAN+rVV10 to ωB97M-V in the barrier differs by 0.01 eV between cluster and slab, or 0% of that value.", "zero_point_terms": "They are harmonic, from the vibrations of 9 atoms at and around the reacting bonds, with all the others held.", "warnings": "The optimiser's points go through the program's interface for dynamics, which can warn of a trajectory's energy whenever the search jumps to an unrelated structure. A real change of electronic state at a given structure shows against its single point, and is then listed as a doubt."}, "known_errors": ["Where 17 saddles from the same search were set against experiments, mostly for small molecules on silicon and metals, r²SCAN+rVV10's energy from the gas was off by 0.38 eV on average (70% of their mean size), and too low in 16. Against seven measured activation energies of eliminations from silanes, halodisilanes and germanes in the gas, r²SCAN+rVV10 with zero-point terms was off by 0.18 eV on average (8%), and missed our mark on the changes between like reactions (0.28 eV off, or about 100% of their mean size). On those molecules ωB97M-V (7%) and CCSD(T) (5%) met our marks. The highest step of one atom's removal didn't predict the measured activation energies of eight whole etches of Si and SiO₂, and missed our mark. Three of those, all by halogens or their atoms, had a stage for which no path to a stable product was found, and the other five were off by 0.8 eV on average (about 80%).", "In a random 44 steps with a whole barrier, a harder search from another seed moved that by a mean 0.04 eV (3%), and lowered no highest saddle by over 0.05 eV, but in two it found only a barrier 0.3 or 0.5 eV (5 or 48%) higher. Of eight with a partial or stray path, it lowered one by 1.05 eV (75% of those barriers' mean). Of 11 with no barrier, it gave a saddle in one. ", "Energies are electronic ones, extrapolated to no smearing, with no zero-point, thermal or entropy terms and no spin–orbit coupling. They hold for this slab and coverage, and the slab's size wasn't varied for this case.", "A surface that earlier steps prepared may not be in its lowest form. "], "doubts": ["Some of these results are doubtful; see the notes after them."], "reacting_bonds": {"mechanism_searched": "The reacting Si atom gains F, and the O atom from which it parts gains H.", "site_and_mechanism": "directly", "bonds_to_form": ["Si85–F148", "O78–H149"], "bonds_to_break": ["F148–H149", "Si85–O78"]}, "outcome": "Two saddles were found on the path.", "values": [{"quantity": "barrier", "definition": "The energy of saddle 1 less that of the adsorbed complex. It's the path's largest rise from a minimum to a later saddle. The path itself starts 1.08 eV above the latter, and no barrier between those two was calculated.", "eV": {"r²SCAN+rVV10": 1.55, "CCSD(T) on a cluster": 1.83, "HSE06-D3(BJ)": 1.63, "rev-vdW-DF2": 1.59, "RPBE": 1.93, "ωB97M-V": 1.68}, "agreement": "The slab's 4 methods with dispersion span 0.13 eV, or 8% of r²SCAN+rVV10's value.", "zero_point_term_to_add_eV": {"r²SCAN+rVV10": -0.06}}, {"quantity": "saddle's energy from the gas", "definition": "The energy of saddle 1 less that of the reactants apart. It's negative where the saddle lies below the gas's level.", "eV": {"r²SCAN+rVV10": 0.87, "CCSD(T) on a cluster": 1.2, "HSE06-D3(BJ)": 1.04, "rev-vdW-DF2": 1.0, "RPBE": 1.56, "ωB97M-V": 1.06}, "agreement": "The slab's 4 methods with dispersion agree on the sign, and span 0.19 eV, or 22% of r²SCAN+rVV10's value. RPBE, without dispersion, has the same sign as r²SCAN+rVV10.", "zero_point_term_to_add_eV": {"r²SCAN+rVV10": 0.03}}, {"quantity": "reverse barrier", "definition": "The energy of saddle 1 less that of the path's end. It's the largest such rise on the way back from the path's end.", "eV": {"r²SCAN+rVV10": 1.46, "CCSD(T) on a cluster": 1.74, "HSE06-D3(BJ)": 1.5, "rev-vdW-DF2": 1.54, "RPBE": 2.05, "ωB97M-V": 1.57}, "agreement": "The slab's 4 methods with dispersion span 0.11 eV, or 8% of r²SCAN+rVV10's value.", "zero_point_term_to_add_eV": {"r²SCAN+rVV10": -0.08}}, {"quantity": "adsorption energy", "definition": "The energy of the adsorbed complex less that of the reactants apart. It's negative where the gas binds, before it reacts. Only places near the reacting sites were searched.", "eV": {"r²SCAN+rVV10": -0.68, "CCSD(T) on a cluster": -0.63, "HSE06-D3(BJ)": -0.59, "rev-vdW-DF2": -0.59, "RPBE": -0.37, "ωB97M-V": -0.62}, "agreement": "The slab's 4 methods with dispersion agree on the sign, and span 0.09 eV, or 13% of r²SCAN+rVV10's value. RPBE, without dispersion, has the same sign as r²SCAN+rVV10.", "zero_point_term_to_add_eV": {"r²SCAN+rVV10": 0.08}}, {"quantity": "reaction energy", "definition": "The energy of the products apart less that of the reactants apart. It's negative where the step releases energy. The surface after was relaxed from this path's end, and may not be in its lowest form.", "eV": {"r²SCAN+rVV10": -0.22, "CCSD(T) on a cluster": -0.23, "HSE06-D3(BJ)": -0.24, "rev-vdW-DF2": -0.38, "RPBE": -1.08, "ωB97M-V": -0.17}, "agreement": "The slab's 4 methods with dispersion agree on the sign, and span 0.21 eV, or 95% of r²SCAN+rVV10's value. RPBE, without dispersion, has the same sign as r²SCAN+rVV10.", "zero_point_term_to_add_eV": {"r²SCAN+rVV10": 0.08}}, {"quantity": "reaction energy before anything leaves", "definition": "The energy of the path's end less that of the reactants apart.", "eV": {"r²SCAN+rVV10": -0.59, "CCSD(T) on a cluster": -0.54, "HSE06-D3(BJ)": -0.47, "rev-vdW-DF2": -0.54, "RPBE": -0.5, "ωB97M-V": -0.51}, "agreement": "The slab's 4 methods with dispersion agree on the sign, and span 0.12 eV, or 20% of r²SCAN+rVV10's value. RPBE, without dispersion, has the same sign as r²SCAN+rVV10.", "zero_point_term_to_add_eV": {"r²SCAN+rVV10": 0.1}}, {"quantity": "desorption energy of what leaves", "definition": "The energy of the products apart less that of the path's end. It includes the surface's relaxation afterwards, and no barrier to it was searched for.", "eV": {"r²SCAN+rVV10": 0.37, "CCSD(T) on a cluster": 0.32, "HSE06-D3(BJ)": 0.23, "rev-vdW-DF2": 0.16, "RPBE": -0.58, "ωB97M-V": 0.34}, "agreement": "The slab's 4 methods with dispersion agree on the sign, and span 0.21 eV, or 57% of r²SCAN+rVV10's value. RPBE, without dispersion, has the opposite sign to r²SCAN+rVV10.", "zero_point_term_to_add_eV": {"r²SCAN+rVV10": -0.02}}], "rate_constants": {"about": "log₁₀ of rates in s⁻¹ over one saddle at one site, by harmonic transition-state theory. Each takes its method's energies, and r²SCAN+rVV10's quantum vibrations of the atoms that the zero-point terms cover, with those under 50 cm⁻¹ raised to that. The spread is that of the methods with dispersion. It isn't the whole error, since tunnelling, other paths, anharmonic motion and the other atoms' entropy are left out. None is given where a barrier is too low for the theory, or from a molecule that the method binds by under 3kT. They haven't been checked against measurements, and aren't rates of growth or etching.", "tables": [{"of": "From the gas over saddle 1. It's for a free site and an ideal gas at 1 Torr, and holds while adsorbed molecules mostly desorb again. None is given where they would mostly fill the site.", "rates": [{"celsius": 25, "log10_per_second": {"r²SCAN+rVV10": null, "CCSD(T) on a cluster": -18.6, "HSE06-D3(BJ)": -15.8, "rev-vdW-DF2": -15.1, "RPBE": -24.6, "ωB97M-V": -16.2}}, {"celsius": 250, "log10_per_second": {"r²SCAN+rVV10": -6.8, "CCSD(T) on a cluster": -10.0, "HSE06-D3(BJ)": -8.4, "rev-vdW-DF2": -8.1, "RPBE": -13.4, "ωB97M-V": -8.6}, "spread_in_decades": 3.2}, {"celsius": 600, "log10_per_second": {"r²SCAN+rVV10": -3.5, "CCSD(T) on a cluster": -5.4, "HSE06-D3(BJ)": -4.4, "rev-vdW-DF2": -4.2, "RPBE": -7.4, "ωB97M-V": -4.6}, "spread_in_decades": 1.9}]}, {"of": "From the adsorbed complex over saddle 1. The molecule can desorb instead, so this doesn't rank gases by how readily they react.", "rates": [{"celsius": 25, "log10_per_second": {"r²SCAN+rVV10": -13.9, "CCSD(T) on a cluster": -18.5, "HSE06-D3(BJ)": -15.1, "rev-vdW-DF2": -14.5, "RPBE": -20.2, "ωB97M-V": -16.1}, "spread_in_decades": 4.6}, {"celsius": 250, "log10_per_second": {"r²SCAN+rVV10": -3.2, "CCSD(T) on a cluster": -5.8, "HSE06-D3(BJ)": -3.9, "rev-vdW-DF2": -3.5, "RPBE": -6.8, "ωB97M-V": -4.4}, "spread_in_decades": 2.6}, {"celsius": 600, "log10_per_second": {"r²SCAN+rVV10": 2.5, "CCSD(T) on a cluster": 1.0, "HSE06-D3(BJ)": 2.1, "rev-vdW-DF2": 2.3, "RPBE": 0.4, "ωB97M-V": 1.8}, "spread_in_decades": 1.5}]}, {"of": "Backwards from the path's end over saddle 1. The molecule can desorb instead, so this doesn't rank gases by how readily they react.", "rates": [{"celsius": 25, "log10_per_second": {"r²SCAN+rVV10": -12.2, "CCSD(T) on a cluster": -17.1, "HSE06-D3(BJ)": -13.1, "rev-vdW-DF2": -13.6, "RPBE": null, "ωB97M-V": -14.2}, "spread_in_decades": 4.9}, {"celsius": 250, "log10_per_second": {"r²SCAN+rVV10": -2.4, "CCSD(T) on a cluster": -5.1, "HSE06-D3(BJ)": -2.8, "rev-vdW-DF2": -3.1, "RPBE": null, "ωB97M-V": -3.5}, "spread_in_decades": 2.7}, {"celsius": 600, "log10_per_second": {"r²SCAN+rVV10": 2.9, "CCSD(T) on a cluster": 1.2, "HSE06-D3(BJ)": null, "rev-vdW-DF2": null, "RPBE": null, "ωB97M-V": 2.2}}]}]}, "notes": ["A separate search over sites and conformers found no product of this equation alone that lies more than 0.05 eV below this path's."], "states": {"about": "All of these are r²SCAN+rVV10's, unless a key names another method. An atom's number is its place in the cell, and a bonded neighbour is any atom within about 1.3 times the sum of the covalent radii, which at a saddle can be a mere contact. Energies count from the surface before the step, with any arriving gas far away. An imaginary wavenumber is from DFT's curvature along a direction that the optimiser's model gave, so its size is a lower limit. Stiff vibrations are the harmonic ones above 1300 cm⁻¹, of the atoms around the reacting bonds alone. A slab's gap and edges are those of the whole thin slab at its k-points, surface states and underside included, so they aren't the material's own. Where a molecule has no bound empty level, its LUMO is a state of its box. The dipole is the whole cell's, and is positive where its positive end is on top.", "in_order": [{"state": "the surface before the step", "is": "a minimum", "lengths_Å": {"Si85–O78": 1.58}, "bonded_neighbours_Å": {"O78": "Si85 1.58, Si66 1.62", "Si85": "F145 1.56, F146 1.58, F144 1.59, O78 1.58"}, "bader_charges_e": {"O78": -1.68, "Si85": 3.39}, "gap_eV": {"r²SCAN+rVV10": 6.28, "HSE06-D3(BJ)": 7.47}, "band_edges_from_the_vacuum_eV": {"r²SCAN+rVV10": {"highest_filled": -8.2, "lowest_empty": -1.92}, "HSE06-D3(BJ)": {"highest_filled": -9.13, "lowest_empty": -1.66}}, "dipole_e_Å": -0.07, "angles_deg": {"Si85–O78–Si66": 162}}, {"state": "the arriving gas", "is": "a molecule of HF", "lengths_Å": {"F148–H149": 0.92}, "stiff_vibrations_per_cm": [4095], "bonded_neighbours_Å": {"F148": "H149 0.92", "H149": "F148 0.92"}, "bader_charges_e": {"F148": -0.72, "H149": 0.72}, "homo_lumo_gap_eV": {"r²SCAN+rVV10": 9.73, "HSE06-D3(BJ)": 10.74}}, {"state": "the adsorbed complex", "is": "a minimum off the path, the lowest that was found with the gas whole, which may lie at another site", "energy_eV": -0.68, "lengths_Å": {"F148–H149": 0.95, "H149–O125": 1.68, "F148–H127": 1.94}, "stiff_vibrations_per_cm": [3395], "bonded_neighbours_Å": {"O125": "H131 0.97, Si91 1.64", "H127": "O121 0.97", "F148": "H149 0.95", "H149": "F148 0.95"}, "bader_charges_e": {"O125": -1.45, "H127": 0.65, "F148": -0.78, "H149": 0.75, "sum over the atoms from the gas": -0.03}, "gap_eV": {"r²SCAN+rVV10": 6.38, "HSE06-D3(BJ)": 7.57}, "dipole_e_Å": -0.11}, {"state": "the path's start", "is": "a minimum", "energy_eV": 0.4, "lengths_Å": {"Si85–F148": 1.99, "O78–H149": 2.74, "F148–H149": 1.01, "Si85–O78": 1.67}, "other_bonds_since_the_reactants": "O77–Si85 formed"}, {"state": "saddle 1", "is": "a saddle", "energy_eV": 0.87, "lengths_Å": {"Si85–F148": 1.91, "O78–H149": 1.39, "F148–H149": 1.05, "Si85–O78": 1.79}, "angles_deg": {"H149–F148–Si85": 79, "O78–Si85–F148": 74, "F148–H149–O78": 130, "Si85–O78–H149": 77}, "imaginary_wavenumber_per_cm": 476, "stiff_vibrations_per_cm": [2200], "bonded_neighbours_Å": {"O78": "Si66 1.63, Si85 1.79", "Si85": "F145 1.60, F146 1.60, F144 1.63, F148 1.91, O78 1.79, O77 1.97", "F148": "H149 1.05, Si85 1.91", "H149": "F148 1.05"}, "bader_charges_e": {"O78": -1.61, "Si85": 3.4, "F148": -0.79, "H149": 0.7}, "gap_eV": {"r²SCAN+rVV10": 6.27, "HSE06-D3(BJ)": 7.47}, "dipole_e_Å": -0.22, "other_bonds_since_the_reactants": "O77–Si85 formed"}, {"state": "intermediate 1", "is": "a minimum", "energy_eV": -0.06, "lengths_Å": {"Si85–F148": 1.64, "O78–H149": 0.99, "F148–H149": 2.1, "Si85–O78": 2.04}, "other_bonds_since_the_reactants": "O77–Si85 formed"}, {"state": "saddle 2", "is": "a saddle", "energy_eV": -0.01, "lengths_Å": {"Si85–F148": 1.6, "O78–H149": 0.97, "F148–H149": 1.99, "Si85–O78": 2.69}, "angles_deg": {"H149–F148–Si85": 95, "O78–Si85–F148": 69, "F148–H149–O78": 118, "Si85–O78–H149": 78}, "imaginary_wavenumber_per_cm": 89, "stiff_vibrations_per_cm": [3671], "bonded_neighbours_Å": {"O78": "H149 0.97, Si66 1.64", "Si85": "F146 1.57, F145 1.58, F148 1.60, F144 1.60, O77 2.27", "F148": "Si85 1.60", "H149": "O78 0.97"}, "bader_charges_e": {"O78": -1.45, "Si85": 3.39, "F148": -0.87, "H149": 0.62}, "gap_eV": {"r²SCAN+rVV10": 6.28, "HSE06-D3(BJ)": 7.47}, "dipole_e_Å": -0.14}, {"state": "the path's end", "is": "a minimum", "energy_eV": -0.59, "lengths_Å": {"Si85–F148": 1.57, "O78–H149": 0.97, "F148–H149": 2.67, "Si85–O78": 3.4}, "stiff_vibrations_per_cm": [3548], "bonded_neighbours_Å": {"O78": "H149 0.97, Si66 1.61", "Si85": "F146 1.55, F145 1.56, F148 1.57, F144 1.57", "F148": "Si85 1.57", "H149": "O78 0.97"}, "bader_charges_e": {"O78": -1.48, "Si85": 3.4, "F148": -0.86, "H149": 0.64}, "gap_eV": {"r²SCAN+rVV10": 6.33, "HSE06-D3(BJ)": 7.48}, "dipole_e_Å": 0.12}, {"state": "the surface after the step", "is": "a minimum", "lengths_Å": {"O78–H149": 0.98}, "stiff_vibrations_per_cm": [3461], "bonded_neighbours_Å": {"O78": "H149 0.98, Si66 1.63", "H149": "O78 0.98"}, "bader_charges_e": {"O78": -1.49, "H149": 0.65}, "gap_eV": {"r²SCAN+rVV10": 6.27, "HSE06-D3(BJ)": 7.44}, "band_edges_from_the_vacuum_eV": {"r²SCAN+rVV10": {"highest_filled": -8.15, "lowest_empty": -1.88}, "HSE06-D3(BJ)": {"highest_filled": -9.07, "lowest_empty": -1.63}}, "dipole_e_Å": -0.02}, {"state": "the leaving gas", "is": "a molecule of SiF₄", "lengths_Å": {"Si85–F148": 1.56}, "bonded_neighbours_Å": {"Si85": "F146 1.56, F148 1.56, F145 1.56, F144 1.56", "F148": "Si85 1.56"}, "bader_charges_e": {"Si85": 3.4, "F148": -0.85}, "homo_lumo_gap_eV": {"r²SCAN+rVV10": 10.51, "HSE06-D3(BJ)": 11.53}}]}, "structures": {"about": "Positions in Å of the reacting groups and the atoms that hold them, with the vacuum along +z. The minima and saddles are r²SCAN+rVV10's. The slab is periodic in its plane, so two bonded atoms may be printed a cell apart.", "the path's start": "Si66 4.07 0.81 12.54; O77 1.11 -0.90 13.41; O78 3.52 -0.18 13.64; Si85 2.62 -1.13 14.69; F144 3.78 -1.09 15.85; F145 2.94 -2.57 14.02; F146 1.49 -1.69 15.70; F148 1.84 0.56 15.39; H149 1.99 1.53 15.14", "saddle 1": "Si66 4.11 0.87 12.56; O77 1.13 -0.88 13.45; O78 3.47 0.05 13.82; Si85 2.58 -1.20 14.74; F144 3.79 -1.25 15.84; F145 2.99 -2.47 13.87; F146 1.47 -1.83 15.71; F148 2.01 0.49 15.43; H149 2.69 0.80 14.70", "saddle 2": "Si66 4.23 1.08 12.47; O77 1.14 -0.92 13.43; O78 3.84 0.34 13.87; Si85 2.37 -1.43 15.27; F144 3.63 -1.43 16.25; F145 3.00 -2.30 14.12; F146 1.25 -2.28 15.97; F148 1.89 0.08 15.56; H149 3.25 0.92 14.38", "the path's end": "Si66 4.15 0.95 12.47; O77 1.23 -0.77 13.06; O78 3.77 -0.02 13.71; Si85 2.47 -2.11 16.04; F144 3.80 -2.34 16.84; F145 2.75 -2.49 14.56; F146 1.28 -2.89 16.69; F148 2.12 -0.59 16.12; H149 2.92 -0.48 13.58"}, "notes_on_the_results": {"doubts": ["The path's start lies 1.08 eV above the adsorbed complex. No path up to it was converged, so a higher saddle may lie there."]}, "run_times": ["r²SCAN+rVV10 relaxation, with the learned potential PET-MAD choosing the steps, 15 runs (144 to 149 atoms): 31 to 269 s each on 16 vCPUs (AMD EPYC, AMD EPYC 9755, Intel Xeon).", "r²SCAN+rVV10 single point, with a search for lower electronic states, 20 runs (144 to 149 atoms): 40 to 136 s each on 16 vCPUs (AMD EPYC, AMD EPYC 9755, Intel Xeon).", "search for the lowest product with the learned potential PET-MAD and D3(BJ), 2 runs (147 to 149 atoms): 439 to 1,020 s each on 16 vCPUs (AMD EPYC, Intel Xeon).", "r²SCAN+rVV10 relaxation of a molecule in the DFT code, with the learned potential PET-MAD choosing the steps, 3 runs (2 to 5 atoms): 11 to 31 s each on 8 vCPUs (AMD EPYC).", "r²SCAN+rVV10 single point of a molecule in the DFT code, with a search for lower electronic states, 3 runs (2 to 5 atoms): 17 to 35 s each on 8 vCPUs (AMD EPYC).", "relaxations with the learned potential PET-MAD and D3(BJ) (147 atoms): 568 s on 8 vCPUs (Intel Xeon).", "search for the step's paths with the learned potential PET-MAD and D3(BJ) (149 atoms): 5,381 s on 16 vCPUs (AMD EPYC).", "starts for a second search with the learned potential PET-MAD and D3(BJ) (149 atoms): 979 s on 8 vCPUs (AMD EPYC).", "searches for saddles and their ends with a learned potential, and not DFT (149 atoms): 57 s on one shared H100.", "single points on a second search's paths with the learned potential PET-MAD and D3(BJ) (149 atoms): 245 s on 4 vCPUs (AMD EPYC).", "r²SCAN+rVV10 search for saddles and their ends in the DFT code, with the learned potential PET-MAD choosing the steps, 2 runs (149 atoms): 619 to 1,230 s each on 16 vCPUs (AMD EPYC, Intel Xeon).", "first guesses at the step's saddles with the learned potential PET-MAD and D3(BJ) (149 atoms): 481 s on 16 vCPUs (Intel Xeon).", "relaxations with a learned potential, and not DFT (144 atoms): 46 s on one shared H100.", "checks of the proposed structures with the learned potential PET-MAD and D3(BJ) (149 atoms): 37 s on 8 vCPUs (AMD EPYC).", "rev-vdW-DF2 single point of a molecule in the DFT code, with a search for lower electronic states, 2 runs (2 to 5 atoms): 9 to 17 s each on 8 vCPUs (AMD EPYC).", "RPBE single point of a molecule in the DFT code, with a search for lower electronic states, 2 runs (2 to 5 atoms): 6 to 10 s each on 8 vCPUs (AMD EPYC).", "HSE06-D3(BJ) single point of a molecule in the DFT code, with a search for lower electronic states, 2 runs (2 to 5 atoms): 12 to 16 s each on 8 vCPUs (AMD EPYC).", "ωB97M-V single point of a molecule in the DFT code, with a search for lower electronic states, 2 runs (2 to 5 atoms): 30 to 40 s each on 8 vCPUs (AMD EPYC).", "rev-vdW-DF2 single point, with a search for lower electronic states (147 atoms): 35 s on 16 vCPUs (AMD EPYC).", "RPBE single point, with a search for lower electronic states (147 atoms): 37 s on 16 vCPUs (AMD EPYC).", "HSE06-D3(BJ) single point, with a search for lower electronic states (147 atoms): 20 s on one H200.", "ωB97M-V single point, with a search for lower electronic states (147 atoms): 25 s on one H200.", "rev-vdW-DF2 single points on 5 structures in the DFT code, with a search for lower electronic states (149 atoms): 588 s on 16 vCPUs (AMD EPYC 9755).", "RPBE single points on 5 structures in the DFT code, with a search for lower electronic states (149 atoms): 295 s on 16 vCPUs (AMD EPYC 9755).", "HSE06-D3(BJ) single points on 5 structures in the DFT code, with a search for lower electronic states (149 atoms): 64 s on one H100.", "ωB97M-V single points on 5 structures in the DFT code, with a search for lower electronic states (149 atoms): 128 s on one H100.", "r²SCAN+rVV10 force constants by finite differences in the DFT code, 6 runs (144 to 149 atoms): 352 to 1,085 s each on 16 vCPUs (AMD EPYC 9755, Intel Xeon 6975P-C).", "r²SCAN+rVV10 force constants by finite differences in the DFT code, 2 runs (2 to 5 atoms): 25 to 86 s each on 8 vCPUs (AMD EPYC).", "single points of a molecule or a capped cluster in HSE06-D3(BJ), ωB97M-V, r²SCAN+rVV10, in a triple-zeta basis, in the DFT code, 8 runs (2 to 17 atoms): 3 to 21 s each on 8 vCPUs (AMD EPYC, AMD EPYC 9755, Intel Xeon).", "CCSD(T) of a molecule or a capped cluster in a triple-zeta basis, with MP2 in a quadruple-zeta one, in the DFT code, 5 runs (15 to 17 atoms): 39 to 160 s each on 16 vCPUs (AMD EPYC, AMD EPYC 9755, Intel Xeon).", "CCSD(T) of a molecule or a capped cluster in a triple-zeta basis, with MP2 in a quadruple-zeta one, in the DFT code, 3 runs (2 to 12 atoms): 4 to 44 s each on 8 vCPUs (AMD EPYC, Intel Xeon)."]}